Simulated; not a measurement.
{"formula": "Cu6ZnAl2", "space_group": "C2/c", "property": "Bader charges", "method": {"name": "r²SCAN, with Bader's analysis of the density", "program": "our DFT code", "known_error": "In our tests on over 100 crystals, our DFT code's and VASP's mean charges of an element differed by 0.01 e in the median, and by about 0.3 e at most, in perchlorates, where our DFT code's match a calculation with all the electrons."}, "notes": ["Sites are numbered by element in the order of the structure's list, and are given only where an element's atoms differ by 0.05 e or more.", "A Bader charge is not an oxidation state: in a salt it's usually smaller, and in an alloy it also counts how the atoms share the space.", "Our own script averages the atoms' charges, and gives any maximum of the density on a bond between two like atoms of a non-metal or metalloid to those atoms.", "Electrons between the atoms, as in an electride, count as an atom's unless the density has a maximum there."], "structure": {"cell": {"a": 11.846, "b": 8.614, "c": 4.395, "beta": 97.91}, "sites": [["Cu", "8f", 0.0551, 0.1254, 0.03], ["Cu", "8f", 0.1113, 0.3748, 0.3079], ["Cu", "8f", 0.2216, 0.3757, 0.8665], ["Zn", "4e", 0, 0.6243, 0.25], ["Al", "8f", 0.167, 0.1253, 0.5819]], "relaxed_in": "r²SCAN", "starting_structure": "a calculated one from the Alexandria database"}, "values": {"mean_charges_e": {"Cu": -0.57, "Zn": 0.2, "Al": 1.6}, "charges_of_unlike_sites_e": {"Cu1": -0.63, "Cu2": -0.38, "Cu3": -0.69}, "mean_basin_volumes_Å3": {"Cu": 14.1, "Zn": 12.0, "Al": 7.3}}, "ground_state": {"method": "r²SCAN", "program": "our DFT code", "energy_above_hull_meV_per_atom": 52, "magnetic_order": "none"}, "run_times": {"this_property": ["Our DFT code, r²SCAN single point with Bader charges (18 atoms, 432 k-points): 50 s on 16 vCPUs (Intel Xeon)."]}}